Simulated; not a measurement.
{"title": "First ligand exchange, on hydroxylated wurtzite ZnO(10-10), with 3.0 terminal OH, 3.0 bridging OH and 3.0 H₂O per nm²: GaMe₃ binds at O–H and loses Me as CH₄", "sort": "first ligand exchange", "process": "Steps of this sort occur in a precursor's half-cycle of atomic layer deposition. These molecules and this surface are one of many combinations that were calculated for comparison, and need not be a working process.", "equation": "O–H* + GaMe₃ → O–GaMe₂* + CH₄", "notation": "A star marks what is bound to the surface. Me is methyl.", "surface": "hydroxylated wurtzite ZnO(10-10), with 3.0 terminal OH, 3.0 bridging OH and 3.0 H₂O per nm²", "molecules": ["GaMe₃, trimethylgallium (TMGa)", "CH₄, methane"], "series": [{"series": "on several surfaces: GaMe₃ binds at X–H and loses Me as CH₄", "what_changes": "the surface", "here": "hydroxylated wurtzite ZnO(10-10), with 3.0 terminal OH, 3.0 bridging OH and 3.0 H₂O per nm²"}, {"series": "on hydroxylated wurtzite ZnO(10-10), with 3.0 terminal OH, 3.0 bridging OH and 3.0 H₂O per nm²: MMe₃ binds at O–H and loses Me as CH₄", "what_changes": "the central atom M", "here": "Ga"}], "method": {"slab": "The slab was cut from the bulk crystal, with 4 bilayers, of which the lowest 2 are held. Water was partly split on it, at places that were sought with the learned potential PET-MAD and ranked in r²SCAN+rVV10. Its back has the same ending, which is held too. The cell has r²SCAN+rVV10's own lattice constants. For this record DFT relaxed all but the 88 held atoms of the slab's 176 (Zn₆₄H₃₂O₈₀), in a periodic cell of 12.90 by 10.39 Å at 90° (1.34 nm²) that is 30 Å high.", "dft": "Plane-wave PAW DFT in our DFT code, with a cutoff of 540 eV (around which the plane waves fade out), the Γ point alone, Gaussian smearing of 0.01 eV and a dipole correction. Each gas is one molecule in a box, at the same cutoff. Structures were converged on r²SCAN+rVV10's own forces, to 0.03 eV/Å unless a doubt says otherwise, by our optimiser, in which a learned potential only chooses the next point. Each energy is then a single point with a search for lower electronic states, magnetic ones included. The values in HSE06-D3(BJ), rev-vdW-DF2, RPBE and ωB97M-V are such single points on r²SCAN+rVV10's structures, and not those methods' own minima or saddles. RPBE has no dispersion term, so can put a state that dispersion binds, as it does a large adsorbed molecule, far too high.", "search": "Paths were searched with the potential PET-MAD (PET-MAD-S 1.6, learned from r²SCAN without spin), with D3(BJ) added. From 30 choices of reacting atoms it relaxed 224 poses with the bonds half made, tried to climb from 32 of them to saddles, and drove the bonds from 20 other starts, and found 46 paths, repeats included. The choices were of these sorts: at an OH bonded to one Zn, with that group's own hydrogen; at an OH₂ bonded to one Zn, with that group's own hydrogen; at an OH bonded to three Zn, with that group's own hydrogen; at an OH₂ bonded to one Zn, with the proton of a neighbour, an OH bonded to one Zn; at an OH bonded to three Zn, with the proton of a neighbour, an OH bonded to one Zn; at an OH bonded to one Zn, with the proton of a neighbour, an OH bonded to three Zn; at an OH bonded to one Zn, with the proton of a neighbour, an OH₂ bonded to one Zn; at an OH₂ bonded to one Zn, with that group's own hydrogen, from a start that also touches an O atom bonded to three Zn; and 4 more. A second learned potential made 188 further searches for saddles and relaxed 200 poses of the adsorbed gas. 8 of the lowest paths were then tried in DFT. The record gives one that runs downhill from the gas if there is one, and otherwise the lowest, preferring those without side reactions. Each saddle has a negative curvature in DFT, and was followed down on both sides. A lower path, or another reaction altogether, may exist. Any barrier between the gas and the path's start wasn't searched for in DFT.", "zero_point_terms": "They are harmonic, from the vibrations of 20 atoms at and around the reacting bonds, with all the others held. Each is for r²SCAN+rVV10's own states, and needn't suit a method whose value is between others.", "warnings": "The optimiser's points go through the program's interface for dynamics, which can warn of a trajectory's energy whenever the search jumps to an unrelated structure. A real change of electronic state at a given structure shows against its single point, and is then listed as a doubt."}, "known_errors": ["This sort of step missed our check against measurements. Against 4 measured apparent activation energies, of silanes with silica's OH and of water with Al–CH₃, with zero-point terms added, r²SCAN+rVV10 was off by 0.27 eV on average (31% of their mean size), and too low in 2. On the same structures the error was 0.26 eV (30%) in HSE06-D3(BJ), 0.28 eV (33%) in rev-vdW-DF2, 0.48 eV (56%) in RPBE. Of 5 differences over 0.3 eV between those cases, r²SCAN+rVV10 had the right sign in 3, and was off by 0.45 eV (55%) on average. One reference was measured in supercritical CO₂, and one is our slope through two measured rates. No barrier of a metal precursor, or on a nitride, was checked. As a rough test of energies, one molecule's ligand exchanges in r²SCAN+rVV10 released this share of a whole cycle's measured heat, which includes the film's condensation: 72% for Al₂O₃.", "In 97 random steps of this kind, searched with one potential, a second search with twice the tries found a path more than 0.1 eV lower, or one with no barrier, in 16, where barriers averaged 0.9 eV. Three slower ones hadn't ended, and neither search can find a mechanism that wasn't among its routes.", "On our structures, mostly of non-metals, VASP's single points repeated 133 of r²SCAN+rVV10's barriers to 0.008 eV on average (1% of their mean size), and 159 reaction energies to 0.012 eV (1%). A finer k-mesh moved such values by under 0.01 eV on average (under 1%), and by 0.17 eV at most.", "Energies are electronic ones, extrapolated to no smearing, with no zero-point, thermal or entropy terms and no spin–orbit coupling. They hold for this slab and coverage, and the slab's size wasn't varied for this case."], "reacting_bonds": {"site_and_mechanism": "at an OH₂ bonded to one Zn, with that group's own hydrogen, from a start that also touches an OH bonded to one Zn", "bonds_to_form": ["H169–C178", "Ga177–O162"], "bonds_to_break": ["O162–H169", "Ga177–C178"], "pairs_that_the_search_drew_together": ["Ga177–O164"]}, "outcome": "One saddle was found on the path.", "values": [{"quantity": "barrier", "definition": "The energy of the saddle less that of the path's start.", "eV": {"r²SCAN+rVV10": 0.69, "HSE06-D3(BJ)": 0.76, "rev-vdW-DF2": 0.62, "RPBE": 0.58, "ωB97M-V": 0.85}, "agreement": "The slab's 4 methods with dispersion span 0.23 eV, or 33% of r²SCAN+rVV10's value.", "zero_point_term_to_add_eV": {"r²SCAN+rVV10": -0.1}}, {"quantity": "saddle's energy from the gas", "definition": "The energy of the saddle less that of the reactants apart. It's negative where the saddle lies below the gas's level.", "eV": {"r²SCAN+rVV10": -0.36, "HSE06-D3(BJ)": -0.23, "rev-vdW-DF2": -0.13, "RPBE": 0.76, "ωB97M-V": -0.16}, "agreement": "The slab's 4 methods with dispersion agree on the sign, and span 0.23 eV, or 64% of r²SCAN+rVV10's value. RPBE, without dispersion, has the opposite sign to r²SCAN+rVV10.", "zero_point_term_to_add_eV": {"r²SCAN+rVV10": -0.04}}, {"quantity": "reverse barrier", "definition": "The energy of the saddle less that of the path's end.", "eV": {"r²SCAN+rVV10": 2.03, "HSE06-D3(BJ)": 2.07, "rev-vdW-DF2": 1.95, "RPBE": 1.96, "ωB97M-V": 2.18}, "agreement": "The slab's 4 methods with dispersion span 0.23 eV, or 11% of r²SCAN+rVV10's value.", "zero_point_term_to_add_eV": {"r²SCAN+rVV10": -0.1}}, {"quantity": "largest rise", "definition": "Each method's own largest rise from one state to a later one, between the reactants and the products, among the states that it calculated. In r²SCAN+rVV10 it's from the path's start to the saddle.", "eV": {"r²SCAN+rVV10": 0.69, "HSE06-D3(BJ)": 0.76, "rev-vdW-DF2": 0.62, "RPBE": 0.76, "ωB97M-V": 0.85}, "agreement": "The slab's 4 methods with dispersion span 0.23 eV, or 33% of r²SCAN+rVV10's value.", "zero_point_term_to_add_eV": {"r²SCAN+rVV10": -0.1}}, {"quantity": "adsorption energy", "definition": "The energy of the path's start less that of the reactants apart. It's negative where the gas binds, before it reacts. Only places near the reacting sites were searched.", "eV": {"r²SCAN+rVV10": -1.05, "HSE06-D3(BJ)": -0.99, "rev-vdW-DF2": -0.75, "RPBE": 0.18, "ωB97M-V": -1.01}, "agreement": "The slab's 4 methods with dispersion agree on the sign, and span 0.30 eV, or 29% of r²SCAN+rVV10's value. RPBE, without dispersion, has the opposite sign to r²SCAN+rVV10.", "zero_point_term_to_add_eV": {"r²SCAN+rVV10": 0.06}}, {"quantity": "reaction energy", "definition": "The energy of the products apart less that of the reactants apart. It's negative where the step releases energy. The surface after was relaxed from this path's end, and may not be in its lowest form.", "eV": {"r²SCAN+rVV10": -2.14, "HSE06-D3(BJ)": -2.08, "rev-vdW-DF2": -1.89, "RPBE": -1.39, "ωB97M-V": -2.1}, "agreement": "The slab's 4 methods with dispersion agree on the sign, and span 0.25 eV, or 12% of r²SCAN+rVV10's value. RPBE, without dispersion, has the same sign as r²SCAN+rVV10.", "zero_point_term_to_add_eV": {"r²SCAN+rVV10": 0.01}}, {"quantity": "reaction energy before anything leaves", "definition": "The energy of the path's end less that of the reactants apart.", "eV": {"r²SCAN+rVV10": -2.38, "HSE06-D3(BJ)": -2.3, "rev-vdW-DF2": -2.07, "RPBE": -1.2, "ωB97M-V": -2.34}, "agreement": "The slab's 4 methods with dispersion agree on the sign, and span 0.31 eV, or 13% of r²SCAN+rVV10's value. RPBE, without dispersion, has the same sign as r²SCAN+rVV10.", "zero_point_term_to_add_eV": {"r²SCAN+rVV10": 0.06}}, {"quantity": "desorption energy of what leaves", "definition": "The energy of the products apart less that of the path's end. It includes the surface's relaxation afterwards, and no barrier to it was searched for.", "eV": {"r²SCAN+rVV10": 0.24, "HSE06-D3(BJ)": 0.23, "rev-vdW-DF2": 0.18, "RPBE": -0.18, "ωB97M-V": 0.24}, "agreement": "The slab's 4 methods with dispersion agree on the sign, and span 0.06 eV, or 25% of r²SCAN+rVV10's value. RPBE, without dispersion, has the opposite sign to r²SCAN+rVV10.", "zero_point_term_to_add_eV": {"r²SCAN+rVV10": -0.04}}], "rate_constants": {"about": "log₁₀ of rates in s⁻¹ over one saddle at one site, by harmonic transition-state theory. Each takes its method's energies, and r²SCAN+rVV10's quantum vibrations of the atoms that the zero-point terms cover, with those under 50 cm⁻¹ raised to that. The spread is that of the methods with dispersion. It isn't the whole error, since tunnelling, other paths, anharmonic motion and the other atoms' entropy are left out. None is given where a barrier is too low for the theory, or from a molecule that the method binds by under 3kT. They haven't been checked against measurements, and aren't rates of growth or etching.", "tables": [{"of": "From the gas over the saddle. It's for a free site and an ideal gas at 1 Torr, and holds while adsorbed molecules mostly desorb again. None is given where they would mostly fill the site.", "rates": [{"celsius": 100, "log10_per_second": {"r²SCAN+rVV10": null, "HSE06-D3(BJ)": 3.4, "rev-vdW-DF2": 2.0, "RPBE": -10.0, "ωB97M-V": 2.5}}, {"celsius": 200, "log10_per_second": {"r²SCAN+rVV10": 4.0, "HSE06-D3(BJ)": 2.7, "rev-vdW-DF2": 1.6, "RPBE": -7.9, "ωB97M-V": 2.0}, "spread_in_decades": 2.4}, {"celsius": 300, "log10_per_second": {"r²SCAN+rVV10": 3.4, "HSE06-D3(BJ)": 2.3, "rev-vdW-DF2": 1.4, "RPBE": -6.4, "ωB97M-V": 1.7}, "spread_in_decades": 2.0}, {"celsius": 400, "log10_per_second": {"r²SCAN+rVV10": 2.9, "HSE06-D3(BJ)": 2.0, "rev-vdW-DF2": 1.2, "RPBE": -5.4, "ωB97M-V": 1.5}, "spread_in_decades": 1.7}]}, {"of": "From the path's start over the saddle. The molecule can desorb instead, so this doesn't rank gases by how readily they react.", "rates": [{"celsius": 100, "log10_per_second": {"r²SCAN+rVV10": 4.7, "HSE06-D3(BJ)": 3.9, "rev-vdW-DF2": 5.8, "RPBE": null, "ωB97M-V": 2.6}, "spread_in_decades": 3.2}, {"celsius": 200, "log10_per_second": {"r²SCAN+rVV10": 6.5, "HSE06-D3(BJ)": 5.8, "rev-vdW-DF2": 7.3, "RPBE": null, "ωB97M-V": 4.8}, "spread_in_decades": 2.5}, {"celsius": 300, "log10_per_second": {"r²SCAN+rVV10": 7.6, "HSE06-D3(BJ)": 7.1, "rev-vdW-DF2": 8.3, "RPBE": null, "ωB97M-V": 6.3}, "spread_in_decades": 2.0}, {"celsius": 400, "log10_per_second": {"r²SCAN+rVV10": 8.5, "HSE06-D3(BJ)": 8.0, "rev-vdW-DF2": 9.0, "RPBE": null, "ωB97M-V": 7.3}, "spread_in_decades": 1.7}]}, {"of": "Backwards from the path's end over the saddle. The molecule can desorb instead, so this doesn't rank gases by how readily they react.", "rates": [{"celsius": 100, "log10_per_second": {"r²SCAN+rVV10": -14.5, "HSE06-D3(BJ)": -15.1, "rev-vdW-DF2": -13.4, "RPBE": null, "ωB97M-V": -16.5}, "spread_in_decades": 3.1}, {"celsius": 200, "log10_per_second": {"r²SCAN+rVV10": -9.1, "HSE06-D3(BJ)": -9.5, "rev-vdW-DF2": -8.2, "RPBE": null, "ωB97M-V": -10.6}, "spread_in_decades": 2.4}, {"celsius": 300, "log10_per_second": {"r²SCAN+rVV10": -5.5, "HSE06-D3(BJ)": -5.9, "rev-vdW-DF2": null, "RPBE": null, "ωB97M-V": -6.8}}, {"celsius": 400, "log10_per_second": {"r²SCAN+rVV10": -3.0, "HSE06-D3(BJ)": -3.3, "rev-vdW-DF2": null, "RPBE": null, "ωB97M-V": -4.1}}]}]}, "notes": ["A separate search over sites and conformers found no product of this equation alone that lies more than 0.05 eV below this path's."], "states": {"about": "All of these are r²SCAN+rVV10's, unless a key names another method. An atom's number is its place in the cell, and a bonded neighbour is any atom within about 1.3 times the sum of the covalent radii, which at a saddle can be a mere contact. Energies count from the surface before the step, with any arriving gas far away. An imaginary wavenumber is from DFT's curvature along a direction that the optimiser's model gave, so its size is a lower limit. Stiff vibrations are the harmonic ones above 1300 cm⁻¹, of the atoms around the reacting bonds alone. A slab's gap and edges are those of the whole thin slab at its k-points, surface states and underside included, so they aren't the material's own. Where a molecule has no bound empty level, its LUMO is a state of its box. The dipole is the whole cell's, and is positive where its positive end is on top.", "in_order": [{"state": "the surface before the step", "is": "a minimum", "lengths_Å": {"O162–H169": 1.0}, "stiff_vibrations_per_cm": [1697, 3006, 3071, 3840], "bonded_neighbours_Å": {"O162": "H169 1.00, H159 1.00, Zn141 2.02", "O164": "H173 0.96, Zn149 1.93", "H169": "O162 1.00"}, "bader_charges_e": {"O162": -1.26, "O164": -1.25, "H169": 0.64}, "gap_eV": {"r²SCAN+rVV10": 1.8, "HSE06-D3(BJ)": 3.14}, "band_edges_from_the_vacuum_eV": {"r²SCAN+rVV10": {"highest_filled": -5.87, "lowest_empty": -4.07}, "HSE06-D3(BJ)": {"highest_filled": -6.81, "lowest_empty": -3.67}}, "dipole_e_Å": -0.04}, {"state": "the arriving gas", "is": "a molecule of GaC₃H₉", "lengths_Å": {"Ga177–C178": 1.96}, "bonded_neighbours_Å": {"Ga177": "C178 1.96, C186 1.96, C182 1.96", "C178": "H181 1.09, H180 1.09, H179 1.09, Ga177 1.96"}, "bader_charges_e": {"Ga177": 1.31, "C178": -0.41}, "homo_lumo_gap_eV": {"r²SCAN+rVV10": 5.44, "HSE06-D3(BJ)": 6.18}}, {"state": "the path's start", "is": "a minimum", "energy_eV": -1.05, "lengths_Å": {"H169–C178": 2.31, "Ga177–O162": 3.48, "O162–H169": 0.97, "Ga177–C178": 2.01, "Ga177–O164": 2.03}, "bonded_neighbours_Å": {"O162": "H169 0.97, H159 1.02, Zn141 2.02", "O164": "H173 0.97, Zn149 1.95, Ga177 2.03", "H169": "O162 0.97", "Ga177": "C186 1.97, C182 2.00, C178 2.01, O164 2.03", "C178": "H181 1.09, H180 1.09, H179 1.10, Ga177 2.01"}, "bader_charges_e": {"O162": -1.25, "O164": -1.27, "H169": 0.61, "Ga177": 1.41, "C178": -0.42, "sum over the atoms from the gas": -0.06}, "gap_eV": {"r²SCAN+rVV10": 1.54, "HSE06-D3(BJ)": 2.49}, "dipole_e_Å": -0.42}, {"state": "the saddle", "is": "a saddle", "energy_eV": -0.36, "lengths_Å": {"H169–C178": 1.33, "Ga177–O162": 3.17, "O162–H169": 1.33, "Ga177–C178": 2.22, "Ga177–O164": 1.96}, "angles_deg": {"O162–H169–C178": 156, "Ga177–C178–H169": 70, "H169–O162–Ga177": 32, "C178–Ga177–O162": 54}, "imaginary_wavenumber_per_cm": 992, "bonded_neighbours_Å": {"O162": "H159 0.97, Zn141 1.92", "O164": "H173 0.97, Ga177 1.96, Zn149 1.98", "H169": "C178 1.33", "Ga177": "O164 1.96, C186 1.96, C182 1.96, C178 2.22", "C178": "H180 1.09, H181 1.09, H179 1.10, H169 1.33, Ga177 2.22"}, "bader_charges_e": {"O162": -1.24, "O164": -1.28, "H169": 0.42, "Ga177": 1.48, "C178": -0.46}, "gap_eV": {"r²SCAN+rVV10": 1.8, "HSE06-D3(BJ)": 3.14}, "dipole_e_Å": -0.02}, {"state": "the path's end", "is": "a minimum", "energy_eV": -2.38, "lengths_Å": {"H169–C178": 1.09, "Ga177–O162": 1.91, "O162–H169": 2.59, "Ga177–C178": 4.29, "Ga177–O164": 2.01}, "bonded_neighbours_Å": {"O162": "H159 0.99, Ga177 1.91, Zn141 1.95", "O164": "H173 0.97, Zn149 1.97, Ga177 2.01", "H169": "C178 1.09", "Ga177": "O162 1.91, O164 2.01, C186 1.95, C182 1.96", "C178": "H180 1.09, H181 1.09, H179 1.09, H169 1.09"}, "bader_charges_e": {"O162": -1.29, "O164": -1.26, "H169": 0.01, "Ga177": 1.55, "C178": -0.01}, "gap_eV": {"r²SCAN+rVV10": 1.81, "HSE06-D3(BJ)": 3.15}, "dipole_e_Å": -0.08}, {"state": "the surface after the step", "is": "a minimum", "lengths_Å": {"Ga177–O162": 1.91, "Ga177–O164": 2.02}, "bonded_neighbours_Å": {"O162": "H159 0.99, Ga177 1.91, Zn141 1.95", "O164": "H173 0.97, Zn149 1.97, Ga177 2.02", "Ga177": "O162 1.91, O164 2.02, C186 1.95, C182 1.96"}, "bader_charges_e": {"O162": -1.29, "O164": -1.26, "Ga177": 1.55}, "gap_eV": {"r²SCAN+rVV10": 1.8, "HSE06-D3(BJ)": 3.14}, "band_edges_from_the_vacuum_eV": {"r²SCAN+rVV10": {"highest_filled": -5.93, "lowest_empty": -4.13}, "HSE06-D3(BJ)": {"highest_filled": -6.88, "lowest_empty": -3.74}}, "dipole_e_Å": -0.09}, {"state": "the leaving gas", "is": "a molecule of CH₄", "lengths_Å": {"H169–C178": 1.09}, "bonded_neighbours_Å": {"H169": "C178 1.09", "C178": "H181 1.09, H169 1.09, H179 1.09, H180 1.09"}, "bader_charges_e": {"H169": 0.0, "C178": 0.02}, "homo_lumo_gap_eV": {"r²SCAN+rVV10": 9.74, "HSE06-D3(BJ)": 10.18}}]}, "structures": {"about": "Positions in Å of the reacting groups and the atoms that hold them, with the vacuum along +z. The slab is periodic in its plane, so two bonded atoms may be printed a cell apart. The minima and saddles are r²SCAN+rVV10's.", "the path's start": "Zn141 4.86 7.84 17.71; Zn149 1.57 7.72 17.78; H159 5.00 5.67 18.85; O162 5.13 6.59 19.27; O164 1.18 6.66 19.37; H169 4.49 6.67 19.99; H173 0.24 6.71 19.59; Ga177 2.20 6.75 21.12; C178 3.25 8.43 20.83; H179 3.39 8.70 19.78; H180 4.24 8.45 21.30; H181 2.69 9.26 21.28; C182 3.13 4.98 21.05; H183 3.34 4.62 20.04; H184 2.47 4.23 21.52; H185 4.07 4.95 21.60; C186 0.70 6.90 22.40; H187 1.06 6.94 23.43; H188 0.12 7.80 22.23; H189 0.02 6.04 22.33", "the saddle": "Zn141 4.87 7.83 17.77; Zn149 1.61 7.72 17.72; H159 4.86 5.94 19.22; O162 4.93 6.89 19.44; O164 1.26 6.74 19.41; H169 4.04 7.39 20.29; H173 0.31 6.81 19.62; Ga177 2.24 6.49 21.08; C178 3.47 8.33 21.05; H179 4.28 8.95 20.66; H180 3.60 8.33 22.13; H181 2.56 8.88 20.79; C182 3.18 4.77 20.93; H183 3.46 4.52 19.90; H184 2.53 3.97 21.30; H185 4.09 4.76 21.53; C186 0.97 6.98 22.48; H187 1.43 6.97 23.47; H188 0.57 7.98 22.31; H189 0.13 6.28 22.49", "the path's end": "Zn141 4.81 7.83 17.76; Zn149 1.62 7.73 17.69; H159 4.72 5.78 18.98; O162 4.59 6.69 19.34; O164 1.61 6.70 19.37; H169 6.19 8.47 20.33; H173 0.77 6.78 19.84; Ga177 3.18 6.75 20.63; C178 6.70 9.19 20.98; H179 7.74 9.30 20.69; H180 6.65 8.83 22.01; H181 6.19 10.15 20.90; C182 3.10 4.97 21.45; H183 3.24 4.21 20.68; H184 2.13 4.80 21.93; H185 3.87 4.83 22.20; C186 3.14 8.58 21.32; H187 3.89 8.75 22.09; H188 3.34 9.29 20.51; H189 2.16 8.82 21.74"}, "run_times": ["search for the step's paths with the learned potential PET-MAD and D3(BJ) (189 atoms): 6,004 s on 16 vCPUs (AMD EPYC).", "first guesses at the step's saddles with the learned potential PET-MAD and D3(BJ) (189 atoms): 635 s on 16 vCPUs (AMD EPYC).", "searches for saddles and their ends with a learned potential, and not DFT, 3 runs (189 atoms): 50 to 371 s each on one shared H100.", "turning groups about their bonds, with no energies: 4 s on 4 vCPUs (Intel Xeon).", "relaxations with a learned potential, and not DFT, 2 runs (184 to 189 atoms): 36 to 63 s each on one shared H100.", "checks of the proposed structures with the learned potential PET-MAD and D3(BJ), 2 runs (189 atoms): 36 to 253 s each on 8 vCPUs (AMD EPYC, Intel Xeon).", "r²SCAN+rVV10 relaxation in our DFT code, with the learned potential PET-MAD choosing the steps, 10 runs (176 to 189 atoms): 45 to 227 s each on 16 vCPUs (AMD EPYC, Intel Xeon).", "r²SCAN+rVV10 single point in our DFT code, with a search for lower electronic states, 13 runs (176 to 189 atoms): 79 to 256 s each on 16 vCPUs (AMD EPYC, AMD EPYC 9755, Intel Xeon, Intel Xeon 6975P-C).", "r²SCAN+rVV10 relaxation of a molecule in our DFT code, with the learned potential PET-MAD choosing the steps, 3 runs (5 to 13 atoms): 16 to 44 s each on 8 vCPUs (AMD EPYC).", "r²SCAN+rVV10 single point of a molecule in our DFT code, with a search for lower electronic states, 3 runs (5 to 13 atoms): 17 to 37 s each on 8 vCPUs (AMD EPYC).", "r²SCAN+rVV10 search for saddles and their ends in our DFT code, with the learned potential PET-MAD choosing the steps (189 atoms): 2,430 s on 16 vCPUs (Intel Xeon).", "search for the lowest product with the learned potential PET-MAD and D3(BJ) (189 atoms): 971 s on 16 vCPUs (AMD EPYC).", "rev-vdW-DF2 single point of a molecule in our DFT code, with a search for lower electronic states, 2 runs (5 to 13 atoms): 19 to 20 s each on 8 vCPUs (AMD EPYC).", "RPBE single point of a molecule in our DFT code, with a search for lower electronic states, 2 runs (5 to 13 atoms): 10 to 11 s each on 8 vCPUs (AMD EPYC).", "HSE06-D3(BJ) single point of a molecule in our DFT code, with a search for lower electronic states, 2 runs (5 to 13 atoms): 17 to 38 s each on 8 vCPUs (AMD EPYC).", "ωB97M-V single point of a molecule in our DFT code, with a search for lower electronic states, 2 runs (5 to 13 atoms): 50 to 98 s each on 8 vCPUs (AMD EPYC).", "rev-vdW-DF2 single point in our DFT code, with a search for lower electronic states (176 atoms): 78 s on 16 vCPUs (AMD EPYC).", "RPBE single point in our DFT code, with a search for lower electronic states (176 atoms): 50 s on 16 vCPUs (Intel Xeon).", "HSE06-D3(BJ) single point in our DFT code, with a search for lower electronic states (176 atoms): 21 s on one H100.", "ωB97M-V single point in our DFT code, with a search for lower electronic states (176 atoms): 55 s on one H100.", "rev-vdW-DF2 single points on 4 structures in our DFT code, with a search for lower electronic states (189 atoms): 299 s on 16 vCPUs (AMD EPYC).", "RPBE single points on 4 structures in our DFT code, with a search for lower electronic states (189 atoms): 545 s on 16 vCPUs (Intel Xeon).", "HSE06-D3(BJ) single points on 4 structures in our DFT code, with a search for lower electronic states (189 atoms): 74 s on one H100.", "ωB97M-V single points on 4 structures in our DFT code, with a search for lower electronic states (189 atoms): 148 s on one H100.", "r²SCAN+rVV10 force constants by finite differences in our DFT code, 5 runs (176 to 189 atoms): 352 to 2,610 s each on 16 vCPUs (AMD EPYC, Intel Xeon).", "r²SCAN+rVV10 force constants by finite differences in our DFT code, 2 runs (5 to 13 atoms): 90 to 386 s each on 8 vCPUs (AMD EPYC)."]}